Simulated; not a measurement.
{"formula": "LaPt2GaSi", "space_group": "P4/nmm", "property": "orbital make-up of the electronic states", "method": {"name": "r²SCAN, with Löwdin's projections of the states", "program": "our DFT code", "known_error": "In our tests on 61 crystals, our DFT code and VASP agreed within 0.05 eV on a centre and 1 point on a share nine times in ten, but another choice of orbitals often changes a share by 10 to 60% of itself, and typically moves a centre by 0.1 eV, or by 0.3 for an early metal's d and 0.7 for a metal's p."}, "notes": ["Our DFT code projects the states on free atoms' orbitals, made orthogonal by Löwdin's method, and our own script averages over energy, so counts and shares are approximate.", "A shell's centre is the mean energy of the middle 80% of its filled states, over all its element's atoms, and its marks are the means around their 10% and 90% points. Its count includes its share of the bonds, so a formally empty shell has one too.", "Energies are from the Fermi level, and states are counted down to −12 eV, or −17 for La 5d, Ga 4s, Ga 4p and Si 3p. A shell may have gaps between its marks, so its centre is a mean and needn't be a level. Weight in a distant band can pull a mark far out, and the centre too.", "Densities of states are of both spins, and are converged to about 5%, except beside narrow peaks and in dips. Those at the Fermi level are averaged over about 0.1 eV, so beside a steep edge they take in its tail.", "The rest of the states lies in shells that aren't named, such as most elements' outer s, or in no orbital, as between the atoms. Most metals' empty p shells aren't projected on, so their neighbours' counts and shares take in part of that weight.", "The d shell of La is wide enough to take in part of the neighbours' states, so its weight in the filled states and at the Fermi level can be too high.", "The f shell of La is empty in the free atom, so its count is mixed in from other states, and its weight in the filled states and at the Fermi level depends much on the projection.", "These states are calculated without spin–orbit coupling, which would split Pt 5d."], "values": {"filled_shells": {"La 5d": {"electrons_per_atom": 2.1, "centre_eV": -2.86, "lower_mark_eV": -7.7, "upper_mark_eV": -0.3}, "La 4f": {"electrons_per_atom": 0.2, "centre_eV": -2.15, "lower_mark_eV": -5.6, "upper_mark_eV": -0.3}, "Pt 5d": {"electrons_per_atom": 8.9, "centre_eV": -3.92, "lower_mark_eV": -5.9, "upper_mark_eV": -2.1}, "Ga 4s": {"electrons_per_atom": 1.2, "centre_eV": -6.87, "lower_mark_eV": -8.7, "upper_mark_eV": -1.6}, "Ga 4p": {"electrons_per_atom": 2.2, "centre_eV": -3.24, "lower_mark_eV": -6.0, "upper_mark_eV": -0.5}, "Si 3p": {"electrons_per_atom": 2.7, "centre_eV": -3.87, "lower_mark_eV": -7.4, "upper_mark_eV": -0.7}}, "states_at_the_fermi_level_per_eV_per_atom": 0.5, "mean_states_per_eV_per_atom_in_ranges_from_the_fermi_level": {"−1.5 to 0 eV": 0.5, "−0.3 to 0 eV": 0.5, "0 to 0.3 eV": 0.46, "0 to 1.5 eV": 0.4}, "shares_at_the_fermi_level_percent": {"Pt 5d": 31, "La 5d": 26, "Ga 4p": 20, "Si 3p": 9, "La 4f": 3, "Ga 4s": 2, "the rest": 9}, "states_at_the_fermi_level_per_eV_per_atom_of_its_element": {"La 5d": 0.64, "La 4f": 0.063, "Pt 5d": 0.38, "Ga 4s": 0.04, "Ga 4p": 0.51, "Si 3p": 0.23}}, "structure": {"origin_choice": 2, "cell": {"a": 4.333, "c": 10.081}, "sites": [["La", "2c", 0.25, 0.25, 0.259], ["Pt", "2a", 0.75, 0.25, 0], ["Pt", "2c", 0.25, 0.25, 0.6131], ["Ga", "2c", 0.25, 0.25, 0.8673], ["Si", "2b", 0.75, 0.25, 0.5]], "relaxed_in": "r²SCAN", "starting_structure": "a calculated one from the Open Quantum Materials Database"}, "ground_state": {"method": "r²SCAN", "program": "our DFT code", "energy_above_hull_meV_per_atom": 31, "magnetic_order": "none"}, "notes_on_the_results": {"notes": ["Within 1.5 eV of the Fermi level the density of states, per eV and atom and averaged over about 0.1 eV, is highest (0.61) at −1.15 eV. Within 1.5 eV of the Fermi level it is lowest (0.30) at the upper end of that range.", "The remaining notes are on the crystal's structure and ground state.", "The crystal lies 31 meV per atom above another structure of this formula, one from OQMD in space group P4/nmm too but with its atoms arranged differently."]}, "run_times": {"this_property": ["Our DFT code, r²SCAN single point with density of states (10 atoms, 256 k-points, 1,575-point k-mesh for the density of states): 11 s on 16 vCPUs (AMD EPYC)."]}}